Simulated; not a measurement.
{"formula": "Cu2MgSe2", "space_group": "R-3m", "property": "Bader charges", "method": {"name": "r²SCAN, with Bader's analysis of the density", "program": "our DFT code", "known_error": "In our tests on over 100 crystals, our DFT code's and VASP's mean charges of an element differed by 0.01 e in the median, and by about 0.3 e at most, in perchlorates, where our DFT code's match a calculation with all the electrons."}, "notes": ["A Bader charge is not an oxidation state: in a salt it's usually smaller, and in an alloy it also counts how the atoms share the space.", "Our own script averages the atoms' charges, and gives any maximum of the density on a bond between two like atoms of a non-metal or metalloid to those atoms.", "The remaining notes are on the crystal's structure and ground state.", "r²SCAN puts Cu's and Ag's filled d levels too high, so such a compound's gap is typically 0.6 to 1.1 eV too narrow, and can close."], "structure": {"cell": {"a": 3.939, "c": 20.081}, "sites": [["Cu", "6c", 0, 0, 0.135], ["Mg", "3a", 0, 0, 0], ["Se", "6c", 0, 0, 0.2557]], "relaxed_in": "r²SCAN", "starting_structure": "a calculated one from the Alexandria database"}, "values": {"mean_charges_e": {"Cu": 0.31, "Mg": 1.67, "Se": -1.15}, "mean_basin_volumes_Å3": {"Cu": 13.6, "Mg": 6.0, "Se": 28.4}}, "ground_state": {"method": "r²SCAN", "program": "our DFT code", "energy_above_hull_meV_per_atom": 71, "magnetic_order": "none"}, "run_times": {"this_property": ["Our DFT code, r²SCAN single point with Bader charges (5 atoms, 500 k-points): 9 s on 4 vCPUs (AMD EPYC)."]}}